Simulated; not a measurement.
{"film": "amorphous In–Ga–Zn oxide (In:Ga:Zn = 2:1:2)", "defect": "one F in place of an O", "series": "F atoms in place of O in amorphous In–Ga–Zn oxide (In:Ga:Zn = 2:1:2), from site to site", "method": "Plane-wave PAW DFT in our DFT code, at the one k-point (¼, ¼, ¼) and at the film's own fixed lattice. r²SCAN found the structures, with the middle of a smooth cutoff at 330 eV in the searches and then at 540 eV. HSE06, DD-PBE0 and HISS are single points at those structures, at 510 eV. DD-PBE0 has 1/ε∞ = 0.265 of exact exchange, by the film's calculated ε∞, and HISS is a double range-separated hybrid. An even number of electrons was relaxed without spin, and then tested for a lower magnetic state in r²SCAN, but not in the hybrids. \"HSE06, relaxed\" is no single point, but has each structure converged again in HSE06. At each charge DFT relaxed starting structures about the site. Where a first round of those gave a form of the wanted sort, with an even number of electrons, a learned potential proposed more. The lowest form of that sort was taken, which needn't be the lowest in the cell. Where hops were searched, it then settled, step by step, into any lower minimum that it reaches with its charge kept, either over less than 0.2 eV or, if that minimum is no hop away, by a way no higher than its lowest hop. The film wasn't annealed about it. At +1 it's the ion F⁻ at the chosen O's site, or within 2.5 Å of it. At −1, r²SCAN searched for a form that traps two further electrons on metals, of which one lies within 4.2 Å of that site or of the ion. Where there is none, or the level (+1/−1) lies over the conduction edge, it's a shallow donor as far as this search shows, and any such trap is at most metastable. Its starts had the ion at or beside its site, so that form and level are for an ion that has had no time to diffuse away. Parting into a neutral vacancy and a distant ion is often lower, and is estimated apart, where both were calculated. That adds the vacancy's formation energy to that of the added ion that is its cell's lowest in r²SCAN, with no interaction or barrier. Charge 0 wasn't searched, since all three traps of one electron that we tested gave it to the band in a larger cell. A formation energy has the Fermi level at the same method's conduction edge, counts F from ½F₂ and O from ½O₂ at rest, and has Kumagai and Oba's correction for a charge's images. A level (q/q′) is the Fermi level at which those charges' lowest forms tie. Unless they say otherwise, levels are counted from the same method's conduction edge in the perfect cell, with its atoms at rest, so a positive one is in the band. The valence edge is that cell's highest filled level, and a level under it means that the holes would rather be in the band. Two charges' forms may lie at different places, and what is calculated from both then includes the energy of that move. The edges are from a 2×2×2 mesh through Γ. Electrons that spread over more than a quarter of the atoms are the band's, and give no value. Atoms' charges and spins, lengths and harmonic wavenumbers are r²SCAN's, the last with all but the defect's own atoms held. A free energy adds the ideal gases, those atoms' modes and an O₂'s spin states, less the chosen O's three modes for each O of the film that those atoms include or replace, and no other change in the film's vibrations or edges. To see whether the glass itself had relaxed, each of r²SCAN's forms was undone and relaxed, which can miss a gain. A form one hop away wasn't, and may include one. It's the end of a hop that was recorded, and others may end lower. In, Ga and Zn count as bonded to O, F or N within 2.65, 2.35 and 2.5 Å, and to Cl within 0.35 more. Two anions are bonded within 2.1 Å, or 2.3 with Cl. A metal's count of O leaves out an added O₂. Its bond to O is broken or made if it passes that length by 0.15 Å on both sides. Coordinates are in Å from the middle of the defect's anions, or from the O that has most of a lone hole, as are a form's distances to the chosen site and to other forms. The film's change leaves out any atom that is added or taken out, with its bonds.", "film's_making": "The film is modelled by 7 cubic, periodic and stoichiometric cells of 161 atoms, with no surface and no hydrogen of their own. A learned potential cooled each from a melt, at 10 K/ps from 1,900 to 700 K, at no pressure. 1 more of this film's cells was dropped for beginning to crystallise. r²SCAN relaxed the cells to zero pressure, though a cube keeps a shear stress of about 1 GPa, and aged them: it put a vacancy (neutral, and +2) or a proton at each O, or a hydride beside each metal atom, relaxed, undid that and relaxed again, and kept any form that was over 0.04 eV lower with no O–O or metal–metal bond. A wider search can still find lower ones. A sputtered or ALD film isn't made so, and its structure may differ.", "known_errors": "At 30 sites of ten such defects in three compositions, r²SCAN's search was repeated with up to twice the starts and other random shakes. Of their 55 forms, 51 kept their energy within 0.05 eV. The other four differed by 0.3 to 0.5 eV (20 to 35% of r²SCAN's mean gap), two each way, so a search can miss a lower form. The two that fell were among the five traps beside F or Cl, so the level (+1/−1) may well be too high, there by 0.15 eV. In cells four times as large, relaxed again in r²SCAN at the lower cutoff and with no new search, 55 formation energies moved by 0.13 eV, and 39 levels by 0.12 (root mean squares; both about 9% of that gap). Those of charged added O, of two holes and of two trapped electrons moved by up to 0.5. At the same structures, 16 r²SCAN levels differed in VASP by 0.04 eV, and 47 formation energies by 0.08 (root mean squares; 3 and 6% of that gap). From each method's conduction edge, 27 two-electron levels of added O, and of N, F or Cl in an O's place, lay on average 0.60 eV higher in r²SCAN than in the RPA with G₀W₀'s edge, and 0.42 higher in HSE06 (20 and 14% of G₀W₀'s gap). DD-PBE0's and HISS's differed from the RPA's by 2 and 4% of it (root mean squares).", "lab_check": "No energy or level of this defect in an amorphous film was compared with a measurement, so those and their trends with composition are unchecked. In crystals, the enthalpies of making ZnF₂ and GaF₃ from their metals' oxides and F₂, with O₂ given off, were compared with measured ones, at 298 K and with r²SCAN's harmonic modes. HSE06's were 2.5% off (0.05 eV for each F; a root mean square), within our bar of 0.2 eV, r²SCAN's and DD-PBE0's 3%, and HISS's 6%. In crystalline In₂O₃ and ZnO, r²SCAN's search found no form that traps further electrons. That agrees with measured films of In₂O₃ and (Mg,Zn)O, in which F is a shallow donor, though most of their F gives no carrier. HSE06's gap of amorphous InGaZnO₄ is 21% under measured ones, and DD-PBE0's and HISS's are 8 to 9% over.", "cell": {"atoms": "In28 Ga14 Zn28 O91", "side_Å": 12.74, "film's_density_g/cm³": 6.03}, "site": "cell 1, site 81 (InGaZn2), an O that was chosen at random, apart from its cell's others", "that_O_in_the_perfect_film": {"its_metals_(and_how_many_O_each_has)": "Ga at 1.94 Å (5 O), Zn at 1.98 Å (4 O), Zn at 1.99 Å (4 O), In at 2.22 Å (5 O)", "Bader_charge_e": -1.32, "electron's_potential_energy_over_the_mean_at_O_eV": -0.21, "atoms_within_3.5_Å_of_it_xyz": "O 0.00 0.00 0.00; Ga -1.85 0.31 0.46; Zn 0.90 1.46 -1.00; Zn 0.48 -1.44 -1.30; In 0.76 -0.48 2.03; O -1.31 -0.11 2.38; O -2.33 1.02 -1.23; O 1.38 1.62 1.97; O 1.29 -2.71 -0.04; O -1.18 -2.02 -2.04; O 2.73 -0.61 1.40; O -2.07 2.07 1.20; O 1.81 -0.61 -2.52; O -2.90 -1.25 0.50; O -0.24 1.93 -2.62; O 2.75 1.72 -0.57; Zn -1.53 0.34 -2.91; O 0.12 3.28 -0.45"}, "cell's_gap_eV": {"r²SCAN": 1.28, "HSE06": 2.4, "DD-PBE0": 3.24, "HISS": 3.3, "HSE06, relaxed": 2.45}, "calculated_static_permittivity_in_the_correction": 13.2, "charges": [{"charge": "+1", "starting_structures": "24", "it_is": "a fluoride ion", "its_anions": [{"atom": "F", "its_metals_(and_how_many_O_each_has)": "Ga at 2.05 Å (4 O), Zn at 2.07 Å (4 O), Zn at 2.13 Å (3 O)", "Bader_charge_e": -0.8}], "from_the_chosen_site_Å": 0.12, "film's_change": {"furthest_move": "In by 0.61 Å", "move_over_0.5_Å": "1 In", "bonds_made": "1 In–O"}, "atoms_within_3.5_Å_xyz": "F 0.00 0.00 0.00; Ga -1.93 0.25 0.64; Zn 1.00 1.45 -1.09; Zn 0.54 -1.60 -1.29; O -2.29 0.93 -1.09; O -1.22 -0.18 2.45; In 0.89 -0.42 2.72; O 1.37 1.61 2.08; O 1.78 -0.53 -2.37; O -1.19 -2.02 -1.91; O 1.27 -2.77 0.03; O 2.60 -0.61 1.55; O -2.08 2.00 1.34; Zn -1.54 0.22 -2.78; O -0.26 1.86 -2.57; O 0.13 3.17 -0.37; O 2.78 1.66 -0.48; O -2.93 -1.32 0.64", "its_own_atoms'_wavenumbers_cm⁻¹": [318, 277, 245], "formation_energy_eV": {"r²SCAN": -0.97, "HSE06": -0.69, "DD-PBE0": -0.33, "HISS": -0.25, "HSE06, relaxed": -0.65}, "of_which_the_images'_correction_in_r²SCAN_eV": 0.12, "to_add_for_a_free_energy_eV": {"against": "1 bar of F₂ and 0.2 bar of O₂", "100 °C": -0.07, "250 °C": -0.1, "400 °C": -0.13}}, {"charge": "−1", "starting_structures": "42, of which 33 shared their charge with a band, or had no bond to hold it", "it_is": "a fluoride ion, with two electrons trapped near it", "its_anions": [{"atom": "F", "its_metals_(and_how_many_O_each_has)": "Ga at 2.03 Å (4 O), Zn at 2.07 Å (4 O), Zn at 2.45 Å (2 O)", "Bader_charge_e": -0.81}], "trapped_electrons": {"of_the_highest_filled_level": "Zn with 2 O has 23% (and gains 0.62 e), In with 5 O has 7% (and gains 0.21 e)", "closest_of_those_metals": "Zn–In at 2.85 Å, against 3.42 in the perfect film"}, "from_the_chosen_site_Å": 0.08, "film's_change": {"furthest_move": "O by 1.24 Å", "move_over_0.5_Å": "1 O and 1 In", "bonds_broken": "1 In–O and 1 Zn–O", "bonds_made": "2 In–O and 1 Zn–O"}, "atoms_within_3.5_Å_xyz": "F 0.00 0.00 0.00; Ga -1.92 0.32 0.59; Zn 1.03 1.38 -1.15; Zn 0.66 -1.88 -1.42; O -2.28 0.99 -1.12; O -1.26 -0.06 2.42; In 0.86 -0.33 2.64; O 1.38 1.67 2.03; O -1.19 -1.84 -2.02; O 1.76 -0.46 -2.42; O 2.61 -0.57 1.55; Zn -1.49 0.19 -2.78; O -2.04 2.10 1.27; O -0.24 1.85 -2.62; O -2.92 -1.25 0.60; O 0.20 3.22 -0.46; O 2.80 1.68 -0.51", "its_own_atoms'_wavenumbers_cm⁻¹": [318, 248, 195], "trapped_electrons'_Kohn–Sham_level_from_the_conduction_edge_eV": {"r²SCAN": 0.26, "HSE06": -0.05, "DD-PBE0": -0.72, "HISS": -0.27, "HSE06, relaxed": -0.34}, "formation_energy_eV": {"r²SCAN": 1.5, "HSE06": 1.52, "DD-PBE0": 1.24, "HISS": 1.66, "HSE06, relaxed": 1.44}, "of_which_the_images'_correction_in_r²SCAN_eV": 0.05, "to_add_for_a_free_energy_eV": {"against": "1 bar of F₂ and 0.2 bar of O₂", "100 °C": -0.08}}], "between_the_charges'_forms_in_r²SCAN_Å": {"+1 and −1": 0.1}, "levels_from_the_conduction_edge_eV": {"(+1/−1)": {"r²SCAN": 1.23, "HSE06": 1.11, "DD-PBE0": 0.79, "HISS": 0.96, "HSE06, relaxed": 1.05}}, "stablest_of_these_charges_at_the_conduction_edge,_before_any_hop": {"r²SCAN": "+1", "HSE06": "+1", "DD-PBE0": "+1", "HISS": "+1", "HSE06, relaxed": "+1"}, "those_methods_agree_on_it": true, "formation_energy_of_this_site's_bare_vacancy,_before_any_settling_elsewhere,_by_charge_eV": {"+2": {"r²SCAN": 4.04, "HSE06": 4.35, "DD-PBE0": 5.12, "HISS": 5.54}, "0": {"r²SCAN": 4.33, "HSE06": 4.21, "DD-PBE0": 4.27, "HISS": 4.82, "HSE06, relaxed": 4.19}}, "energy_of_filling_it_from_½F₂,_with_electrons_at_the_conduction_edge_eV": {"from charge 0 to +1": {"r²SCAN": -5.3, "HSE06": -4.9, "DD-PBE0": -4.6, "HISS": -5.07, "HSE06, relaxed": -4.85}, "from charge +2 to +1": {"r²SCAN": -5.01, "HSE06": -5.05, "DD-PBE0": -5.45, "HISS": -5.79}}, "if_it_parts_into_that_vacancy_and_a_distant_ion": {"added_ions_compared_in_this_cell": 2, "formation_energy_of_the_lowest_at_−1_eV": {"r²SCAN": -3.05, "HSE06": -2.96, "DD-PBE0": -3.34, "HISS": -3.51, "HSE06, relaxed": -2.98}, "its_sum_with_the_neutral_vacancy's_eV": {"r²SCAN": 1.28, "HSE06": 1.25, "DD-PBE0": 0.93, "HISS": 1.31, "HSE06, relaxed": 1.21}, "that_sum_over_the_searched_form_at_−1_eV": {"r²SCAN": -0.22, "HSE06": -0.27, "DD-PBE0": -0.31, "HISS": -0.35, "HSE06, relaxed": -0.23}, "level_(+1/−1)_with_that_sum,_from_the_conduction_edge_eV": {"r²SCAN": 1.12, "HSE06": 0.97, "DD-PBE0": 0.63, "HISS": 0.78, "HSE06, relaxed": 0.93}}, "notes": ["At charge −1, in r²SCAN, HSE06 and HISS, the highest filled level lies over the conduction edge or within 0.3 eV of it, so in a larger cell the band may take its electrons.", "In r²SCAN, HSE06, DD-PBE0, HISS and relaxed HSE06 it's a shallow donor here, unless the ion can leave its site behind, and this form at −1 is at most metastable."], "note_on_the_runs": "A run of rough relaxations has up to four, with the time of all and the steps of the longest.", "run_times": ["rough r²SCAN relaxations of a search, in our DFT code, 23 runs (161 atoms): 75 to 641 s each on 4 vCPUs (AMD EPYC, Intel Xeon).", "relaxations with a learned potential, and not DFT (161 atoms): 5 s on one shared H100.", "r²SCAN relaxation and single point, in our DFT code, 2 runs (161 atoms): 178 to 358 s each on 8 vCPUs (AMD EPYC, Intel Xeon).", "single points in HSE06, DD-PBE0, HISS, with the search for lower states, in our DFT code, 2 runs (161 atoms): 50 to 65 s each on one H100.", "HSE06 relaxation and single point, in our DFT code, 2 runs (161 atoms): 25 to 30 s each on one H100.", "r²SCAN force constants by finite differences, in our DFT code, 3 runs (161 atoms): 152 to 199 s each on 8 vCPUs (AMD EPYC).", "the molecule F₂ in each method, with its modes, in our DFT code (2 atoms): 199 s on 8 vCPUs (AMD EPYC).", "the molecule O₂ in each method, in our DFT code (2 atoms): 48 s on one H200.", "rough r²SCAN relaxations of a search, in our DFT code (161 atoms): 8 s on one H200.", "r²SCAN relaxation and single point, in our DFT code (161 atoms): 17 s on one H200.", "single points in HSE06, DD-PBE0, HISS, with the search for lower states, in our DFT code (161 atoms): 44 s on one H200.", "HSE06 relaxation and single point, in our DFT code (161 atoms): 26 s on one H200.", "single points in r²SCAN, HSE06, DD-PBE0, HISS, with the search for lower states, in our DFT code (161 atoms): 134 s on one H200.", "single points in HSE06, with the search for lower states, in our DFT code (161 atoms): 34 s on one H200."]}